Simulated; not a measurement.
{"formula": "KMo3O6(PO4)2", "space_group": "P2_1/m", "property": "band gap and magnetic moments under pressure", "method": {"name": "r²SCAN+U (U = 2.7 eV on Mo), from cells of slightly less and more volume with the shape and atoms relaxed, at 0 K", "program": "dft", "known_error": "In our tests of r²SCAN on nine mostly stiff crystals without moments, the gap's dE/d ln V was on average 1.0 eV from the measured one and its dE/dP 7 meV per GPa, though a soft crystal's error per GPa can be many times that, and those tests say nothing of a magnet's slopes."}, "notes": ["The remaining notes are on the crystal's structure and ground state.", "The gap in r²SCAN+U may be too narrow, but a U on Mo or W can also open a gap in a crystal that is really a metal.", "r²SCAN+U can choose the wrong magnetic order, or give one to a crystal that really has none.", "A U can give moments to a compound with one d electron that really has none, as it does the metal SrVO₃, and VO₂, whose ions really pair."], "caution": "Some of these results are doubtful; see the notes after them.", "structure": {"cell": {"a": 8.719, "b": 6.411, "c": 10.644, "beta": 111.52}, "sites": [["K", "2e", 0.0133, 0.25, 0.2485], ["Mo", "2e", 0.3405, 0.25, 0.8781], ["Mo", "2e", 0.7339, 0.25, 0.5084], ["Mo", "2e", 0.747, 0.25, 0.83], ["P", "2e", 0.3538, 0.25, 0.5634], ["P", "2e", 0.3887, 0.25, 0.1992], ["O", "2e", 0.2902, 0.25, 0.6796], ["O", "2e", 0.4517, 0.25, 0.0821], ["O", "2e", 0.5356, 0.25, 0.3323], ["O", "2e", 0.5419, 0.25, 0.6154], ["O", "2e", 0.5675, 0.25, 0.8853], ["O", "2e", 0.8494, 0.25, 0.7047], ["O", "2e", 0.888, 0.25, 0.4508], ["O", "2e", 0.9131, 0.25, 0.9733], ["O", "4f", 0.2255, 0.0344, 0.872], ["O", "4f", 0.2769, 0.0601, 0.1895], ["O", "4f", 0.2832, 0.0605, 0.4724]], "relaxed_in": "r²SCAN+U (U = 2.7 eV on Mo)", "starting_structure": "a measured one from the Crystallography Open Database"}, "values": {"gap_slope_with_pressure_meV_per_GPa": -12.8, "gap_slope_with_log_volume_eV": 0.4, "least_direct_gap_slope_with_log_volume_eV": 0.33, "log_moment_slope_with_log_volume": 0.01, "hydrostatic_bulk_modulus_GPa": 31.2}, "ground_state": {"method": "r²SCAN+U", "program": "dft", "energy_above_hull_meV_per_atom": 0, "band_gap_eV": 1.93, "magnetic_order": "ferromagnetic", "kind_of_order_is_decided_in_this_method": false}, "notes_on_the_results": {"notes": ["With 2% less and more volume (steps of 0.02 in ln V), and the shape and atoms relaxed, in the same magnetic order, the pressure changes by +0.68 and −0.56 GPa, which is a bulk modulus of 31.2 GPa. Each 1% of volume changes a by 0.77%, b by 0.10% and c by 0.07%, and the angles too.", "The r²SCAN+U gap changes by −9 meV when squeezed and by +7 meV when stretched, so dE/d ln V is 0.40 eV and dE/dP is −12.8 meV per GPa.", "The least direct gap changes by −8 meV when squeezed and by +5 meV when stretched, so its dE/d ln V is 0.33 eV and its dE/dP is −10.6 meV per GPa.", "The integral of the spin density's size, which is 0.07 μB per atom, changes by −0.02% when squeezed and by +0.02% when stretched, so d ln m/d ln V is 0.01. The net moment doesn't change.", "A slope of under 1 eV in the volume is within the method's error, so even its sign is unsure.", "The remaining notes are on the crystal's structure and ground state.", "The magnetic order is undecided, since the lowest states are too close to rank with confidence.", "The gap depends on the order: in r²SCAN+U and on the same k-points, another state, with opposed spins and no net moment, has a gap that is 0.14 eV wider."]}, "run_times": {"this_property": ["r²SCAN+U relaxation in a fixed cell, 7 runs (40 atoms, 72 k-points, spin-polarised): from 73 s (4 steps) to 3.5 min (9 steps) on 16 vCPUs, summing to 16 min.", "r²SCAN+U single point with band energies, 3 runs (40 atoms, 72 k-points, bands at 44 k-points, spin-polarised): 50 to 57 s each on 16 vCPUs (AMD EPYC), summing to 2.6 min.", "Together these used 5.1 vCPU-hours."]}}